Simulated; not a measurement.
{"formula": "Cu2InAlTe4", "space_group": "I-4", "property": "lattice thermal conductivity", "of": {"temperature_K": 300}, "method": {"name": "the phonons' Boltzmann equation with three-phonon, four-phonon and isotope scattering, and wave-like tunnelling between branches, on forces from r²SCAN+rVV10", "program": "The DFT code, phono3py 4.13 and FourPhonon 1.3, with our own scripts for the force constants", "known_error": "In our test of r²SCAN near 300 K on 44 crystals that are bonded in three dimensions, it lay typically 13% above single crystals' measured values and 50% above polycrystals', and one in ten was off by a factor of 2."}, "notes": ["In and Al are ordered here on sites with like surroundings, over which a real sample may mix them at random. The conductivity is the ordered model's. Scattering by disorder is left out, so the disordered alloy's may be several times lower, above all where it mixes unlike masses.", "The conductivity is a mean over directions, for the perfect lattice as it is at 0 K, whether or not that survives to this temperature.", "The force constants were fitted to the forces in 178 randomly displaced supercells, with Born charges found by perturbation theory with r²SCAN.", "The strongest bonds set the cubic forces' share, which says little of a loosely held atom.", "The carriers' medians are weighted by the heat that each mode carries, and that of the free path needn't be the product of the other two. These medians follow whichever modes still carry the heat, so more scattering can raise them.", "Branches are counted from the lowest at each wavevector.", "The phonons' mesh has 1,210 wavevectors, and a listed mode's share of the heat is that of all its equivalent wavevectors together. The modes nearest Γ also stand for the longer waves that the mesh misses, so their shares, and those of the lowest frequencies, depend on the mesh. The four-phonon rates are sampled at random, so the lifetime and share of a mode that is scattered mostly that way can be far off.", "Tunnelling between branches is in the conductivity, and is left out of the shares of the heat and of the medians.", "The grains' walls are taken to scatter every phonon. The values by axis within one grain have the bulk crystal's tunnelling.", "An element's sites are numbered in the order in which the structure lists them.", "Wavevectors q are in the reciprocal axes of the conventional cell.", "The values leave out spin–orbit coupling.", "The remaining notes are on the crystal's structure and ground state.", "r²SCAN+rVV10 puts Cu's and Ag's filled d levels too high, so such a compound's gap is typically 0.6 to 1.1 eV too narrow, and can close.", "With spin–orbit coupling a gap in r²SCAN+rVV10 is usually too narrow, so it needn't be nearer the real one than the gap without."], "values": {"conductivity_W_per_m_K": 8.3, "conductivity_by_axis_W_per_m_K": {"a": 8.5, "b": 8.5, "c": 7.8}, "isotopically_pure_conductivity_W_per_m_K": 8.4, "conductivity_in_100_nm_grains_W_per_m_K": 3.5, "conductivity_by_axis_within_one_100_nm_grain_W_per_m_K": {"a": 3.7, "b": 3.7, "c": 3.0}, "frequency_below_which_heat_is_carried_in_100_nm_grains_cm-1": {"50%": 43, "90%": 92}, "percent_of_heat_by_the_lowest_three_branches_in_100_nm_grains": 62, "lattice_thermal_diffusivity_mm2_per_s": 6.0, "isochoric_heat_capacity_MJ_per_m3_K": 1.39, "heat_carriers": {"median_free_path_nm": 180, "median_speed_km_per_s": 1.9, "median_lifetime_ps": 89, "percent_of_heat_capacity_that_carries_half_the_heat": 0.85}, "frequency_below_which_heat_is_carried_cm-1": {"50%": 30, "90%": 68}, "percent_of_heat_by_frequency_cm-1": {"0 to 20": 27, "20 to 30": 23, "30 to 40": 20, "40 to 50": 12, "50 to 60": 4, "60 to 70": 5, "70 to 80": 2, "80 to 90": 2, "over 90": 5}, "percent_of_heat_by_branch": {"1": 33, "2": 28, "3": 21, "4": 1, "5": 2, "6": 3, "7 to 24": 12}, "modes_that_carry_the_most_heat": [{"branch": 3, "at": "q = (1/11, 0, 1/5)", "equivalent_wavevectors": 8, "frequency_cm-1": 29, "speed_km_per_s": 3.8, "lifetime_ps": 120, "percent_of_heat": 4.1}, {"branch": 3, "at": "q = (1/11, 0, 0)", "equivalent_wavevectors": 4, "frequency_cm-1": 18, "speed_km_per_s": 3.6, "lifetime_ps": 200, "percent_of_heat": 3.5}, {"branch": 1, "at": "q = (1/11, 0, 0)", "equivalent_wavevectors": 4, "frequency_cm-1": 11, "speed_km_per_s": 2.2, "lifetime_ps": 490, "percent_of_heat": 3.2}, {"branch": 2, "at": "q = (1/11, 0, 0)", "equivalent_wavevectors": 4, "frequency_cm-1": 12, "speed_km_per_s": 2.3, "lifetime_ps": 450, "percent_of_heat": 3.0}, {"branch": 1, "at": "q = (1/11, 0, 1/5)", "equivalent_wavevectors": 8, "frequency_cm-1": 12, "speed_km_per_s": 1.6, "lifetime_ps": 440, "percent_of_heat": 2.6}, {"branch": 3, "at": "q = (1/11, 1/11, 1/5)", "equivalent_wavevectors": 8, "frequency_cm-1": 37, "speed_km_per_s": 3.9, "lifetime_ps": 68, "percent_of_heat": 2.2}, {"branch": 2, "at": "q = (1/11, 0, 1/5)", "equivalent_wavevectors": 8, "frequency_cm-1": 18, "speed_km_per_s": 2.3, "lifetime_ps": 160, "percent_of_heat": 2.1}, {"branch": 3, "at": "q = (1/11, 1/11, 0)", "equivalent_wavevectors": 4, "frequency_cm-1": 28, "speed_km_per_s": 3.8, "lifetime_ps": 120, "percent_of_heat": 1.9}], "heat_capacity_weighted_anharmonic_linewidth_percent_of_frequency": 1.2, "cubic_forces_at_classical_thermal_displacements_percent_of_harmonic": 21, "four_phonon_percent_of_heat_carrying_phonons_scattering": 17, "tunnelling_percent_of_conductivity": 1}, "structure": {"cell": {"a": 6.106, "c": 12.182}, "sites": [["Cu", "2a", 0, 0, 0], ["Cu", "2c", 0, 0.5, 0.25], ["In", "2b", 0, 0, 0.5], ["Al", "2d", 0, 0.5, 0.75], ["Te", "8g", 0.2286, 0.2372, 0.1303]], "relaxed_in": "r²SCAN+rVV10", "starting_structure": "a calculated one, made by putting other elements into a structure from the Materials Project or the Crystallography Open Database and relaxing it with the learned potential PET-OMat"}, "ground_state": {"method": "r²SCAN+rVV10", "program": "dft", "energy_above_hull_meV_per_atom": 2, "magnetic_order": "none"}, "notes_on_the_results": {"notes": ["The conductivity would be 22% higher without four-phonon scattering, and 1% lower in the relaxation-time approximation.", "Our own correction for the longest sound waves, which phono3py's mesh samples poorly, gives 13% of the conductivity.", "By the fitted force constants, the lowest optical mode at Γ is 53 cm⁻¹, moving the atoms mostly perpendicular to c, with 54% of its kinetic energy on Te, 28% on Cu (20% on Cu2) and 17% on In; and the lowest mode of the waves that double the cell, at q = (1/2, 1/2, 0), is 38 cm⁻¹, moving the atoms mostly perpendicular to c, with 55% of its kinetic energy on Te, 29% on In and 16% on Cu (15% on Cu1). Under 40 cm⁻¹ the fit can be off by tens of cm⁻¹, and can hide a weak instability.", "A separate calculation of its harmonic spectrum, by frozen waves, found no imaginary mode at its own wavevectors."]}, "run_times": {"this_property": ["Drawing of randomly displaced supercells: 2 s on 4 vCPUs (AMD EPYC).", "r²SCAN+rVV10 single point, 162 runs: from 7 s (32 atoms, 2×2×2 k-mesh) to 26 s (40 atoms, 12 k-points) on 16 vCPUs (AMD EPYC), summing to 38 min.", "r²SCAN+rVV10 single point, 20 runs (24 atoms, 9 k-points): 18 to 28 s each on 4 vCPUs (AMD EPYC), summing to 8.1 min.", "r²SCAN DFPT permittivity and Born charges with their ground state (8 atoms, 5×5×5 k-mesh, 7×7×7 k-mesh for the density and further k-points of its own for the field's response): 54 s on 16 vCPUs (AMD EPYC).", "phono3py and FourPhonon, phonon Boltzmann transport with three-phonon scattering and randomly sampled four-phonon processes, after a fit of force constants to given forces (8 atoms, 1,210 three-phonon q-points): 3.7 min on 16 vCPUs (Intel Xeon).", "Together these used 12 vCPU-hours."]}}